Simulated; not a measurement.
{"formula": "Ca3Pd4Sn4", "space_group": "I-43m", "property": "optical response and colour of a metal", "method": {"name": "r²SCAN", "program": "dft", "known_error": "In our tests on 21 metals, its reflectance near 633 nm missed the measured one by 4 percentage points in the median, but by 19 to 28 in copper, TiN and AuAl₂, and in an earlier test by 38 in VN."}, "notes": ["The spectrum is that of independent particles, without local fields or spin–orbit coupling. The free electrons' damping isn't calculated, but taken as 0.1 eV. The transitions between bands are smeared by 0.1 eV, and their lifetimes, which would smooth peaks and dips, are left out.", "A reflectance is a flat surface's at normal incidence, and the colour is that of its mirror reflection in daylight. They and ε are means over polarisations. The film is free-standing and has that mean ε, and the sunlight is AM1.5G. The sphere is far smaller than the wavelength, and a value for a range is a mean over photon energy.", "The lowest plasmon is taken as the first energy at which ε₁ rises through zero with an ε₂ under 2, or under 5 if that zero is sharp. The strongest peak of energy loss can lie far higher. Over 8 eV ε₁ often grazes zero, so the plasmon can be many eV wide, and another zero could have counted. Its energy hasn't been tested against measurement."], "values": {"unscreened_plasma_energy_of_free_electrons_eV": 3.41, "lowest_plasmon_eV": 11.45, "interband_onset_eV": null, "reflectance_percent": {"450 nm": 49, "550 nm": 47, "633 nm": 56, "650 nm": 56}, "permittivity_at_633_nm": {"ε1": -4.4, "ε2": 15}, "interband_ε2": {"0.5 eV": 58, "0.75 eV": 28, "1 eV": 15, "1.25 eV": 22, "1.5 eV": 23, "2 eV": 14, "3 eV": 8.7, "5 eV": 5.3}, "plasmonic_quality_−ε1/ε2_at_633_nm": 0.3, "colour_CIELAB": {"L*": 76, "a*": 6, "b*": 1, "C*": 6}, "sunlight_absorbed_by_an_opaque_piece_percent": 44, "daylight_through_a_10_nm_film_percent": 35, "absorption_of_a_small_sphere_in_water_um2_per_um3": {"400 to 700 nm": 23, "700 to 1350 nm": 6.8}, "mean_interband_ε2_from_800_to_2500_nm": 26}, "structure": {"cell": {"a": 8.104}, "sites": [["Ca", "6b", 0, 0.5, 0.5], ["Pd", "8c", 0.1318, 0.1318, 0.1318], ["Sn", "8c", 0.311, 0.311, 0.311]], "relaxed_in": "r²SCAN", "starting_structure": "a guess, made by putting other elements into a known structure and scaling its cell"}, "ground_state": {"method": "r²SCAN", "program": "dft", "energy_above_hull_meV_per_atom": 113, "magnetic_order": "none"}, "notes_on_the_results": {"notes": ["The mean ε₁ first rises through zero at 1.11 eV, but with an ε₂ of 16 that is too damped to count as a plasmon. The lowest zero that is sharp, or has little loss, is the plasmon at 11.45 eV.", "Up to 8 eV, the mean ε₂ of the transitions between bands has a local peak of 28 at 1.4 eV. It is already over 1 at 0.3 eV, the lowest energy that is looked at, so no onset is given. A clear window, in which it stays under 1 just above the plasmon, is looked for only where the plasmon lies under 5 eV.", "The absorption of a small sphere of it in water has no strong, clear peak between 0.5 and 5 eV, but rises to 79 μm² per μm³ by 5 eV. The sphere's plasmon needs ε₁ near −3.5 and a small ε₂."]}, "run_times": {"this_property": ["r²SCAN single point with independent-particle optics (11 atoms, 6×6×6 k-mesh, 191 bands, k·p interpolation between the k-points): 73 s on 4 vCPUs (AMD EPYC)."]}}